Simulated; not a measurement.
{"formula": "Ag2AlF5", "space_group": "Cmcm", "property": "band gap under pressure", "method": {"name": "r²SCAN, from cells of slightly less and more volume with the shape and atoms relaxed, at 0 K", "program": "dft", "known_error": "In our tests of r²SCAN on nine mostly stiff crystals without moments, the gap's dE/d ln V was on average 1.0 eV from the measured one and its dE/dP 7 meV per GPa, though a soft crystal's error per GPa can be many times that."}, "notes": ["The remaining notes are on the crystal's structure and ground state.", "r²SCAN puts Cu's and Ag's filled d levels too high, so such a compound's gap is typically 1 to 2 eV too narrow, and can close."], "caution": "Some of these results are doubtful; see the notes after them.", "structure": {"cell": {"a": 3.657, "b": 12.526, "c": 9.961}, "sites": [["Ag", "8f", 0, 0.1293, 0.102], ["Al", "4c", 0, 0.85, 0.25], ["F", "4c", 0, 0.344, 0.25], ["F", "8f", 0, 0.0509, 0.6224], ["F", "8f", 0, 0.2523, 0.6213]], "relaxed_in": "r²SCAN", "starting_structure": "a calculated one from the Alexandria database"}, "values": {"gap_slope_with_pressure_meV_per_GPa": -49.8, "gap_slope_with_log_volume_eV": 3.08, "least_direct_gap_slope_with_log_volume_eV": 2.19, "hydrostatic_bulk_modulus_GPa": 61.7}, "ground_state": {"method": "r²SCAN", "program": "dft", "energy_above_hull_meV_per_atom": 46, "band_gap_eV": 1.95, "magnetic_order": "none"}, "notes_on_the_results": {"notes": ["With 2% less and more volume (steps of 0.02 in ln V), and the shape and atoms relaxed, the pressure changes by +1.32 and −1.15 GPa, which is a bulk modulus of 61.7 GPa. Each 1% of volume changes a by 0.37%, b by 0.09% and c by 0.54%.", "The r²SCAN gap changes by −61 meV when squeezed and by +62 meV when stretched, so dE/d ln V is 3.08 eV and dE/dP is −49.8 meV per GPa.", "The least direct gap changes by −45 meV when squeezed and by +43 meV when stretched, so its dE/d ln V is 2.19 eV and its dE/dP is −35.5 meV per GPa.", "In this method a strain lowers the structure's energy, so it is mechanically unstable, and these results are for it with its symmetry kept.", "The remaining notes are on the crystal's structure and ground state.", "The crystal lies 46 meV per atom above another structure of this formula, one from Alexandria in space group Immm."]}, "run_times": {"this_property": ["r²SCAN relaxation in a fixed cell, 8 runs (16 atoms, 160 k-points): from 9 s (3 steps) to 42 s (4 steps) on 16 vCPUs, summing to 3.2 min.", "r²SCAN single point with band energies, 3 runs (16 atoms, bands at 29 k-points): from 21 s (40 k-points) to 21 s (48 k-points) on 4 vCPUs (Intel Xeon), summing to 63 s.", "Together these used 56 vCPU-minutes."]}}